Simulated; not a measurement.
{"formula": "Sr3Rh7B2", "space_group": "R-3m", "property": "optical response and colour of a metal", "method": {"name": "r²SCAN", "program": "dft", "known_error": "In our tests on 21 metals, its reflectance near 633 nm missed the measured one by 4 percentage points in the median, but by 19 to 28 in copper, TiN and AuAl₂, and in an earlier test by 38 in VN."}, "notes": ["The spectrum is that of independent particles, without local fields or spin–orbit coupling. The free electrons' damping isn't calculated, but taken as 0.1 eV. The transitions between bands are smeared by 0.1 eV, and their lifetimes, which would smooth peaks and dips, are left out.", "A reflectance is a flat surface's at normal incidence, and the colour is that of its mirror reflection in daylight. They and ε are means over polarisations. The film is free-standing and has that mean ε, and the sunlight is AM1.5G. The sphere is far smaller than the wavelength, and a value for a range is a mean over photon energy.", "The lowest plasmon is taken as the first energy at which ε₁ rises through zero with an ε₂ under 2, or under 5 if that zero is sharp. The strongest peak of energy loss can lie far higher. Over 8 eV ε₁ often grazes zero, so the plasmon can be many eV wide, and another zero could have counted. Its energy hasn't been tested against measurement."], "structure": {"cell": {"a": 5.51, "c": 22.618}, "sites": [["Sr", "3a", 0, 0, 0], ["Sr", "6c", 0, 0, 0.1426], ["Rh", "3b", 0, 0, 0.5], ["Rh", "18h", 0.1627, 0.8373, 0.3984], ["B", "6c", 0, 0, 0.3315]], "relaxed_in": "r²SCAN", "starting_structure": "a calculated one, made by putting other elements into a structure from the Materials Project or the Crystallography Open Database and relaxing it with the learned potential PET-OMat"}, "values": {"unscreened_plasma_energy_of_free_electrons_eV": 3.67, "least_unscreened_plasma_energy_over_polarisations_eV": 3.06, "polarisation_of_plasmon_and_onset": "along c", "lowest_plasmon_eV": 9.98, "interband_onset_eV": null, "reflectance_percent": {"450 nm": 45, "550 nm": 58, "633 nm": 64, "650 nm": 65}, "permittivity_at_633_nm": {"ε1": -8.3, "ε2": 14}, "interband_ε2": {"0.5 eV": 96, "0.75 eV": 64, "1 eV": 43, "1.25 eV": 32, "1.5 eV": 23, "2 eV": 14, "3 eV": 9.1, "5 eV": 7.2}, "plasmonic_quality_−ε1/ε2_at_633_nm": 0.58, "colour_CIELAB": {"L*": 81, "a*": 1, "b*": 13, "C*": 13}, "sunlight_absorbed_by_an_opaque_piece_percent": 35, "daylight_through_a_10_nm_film_percent": 34, "width_of_hyperbolic_range_eV": 0.0, "absorption_of_a_small_sphere_in_water_um2_per_um3": {"400 to 700 nm": 24, "700 to 1350 nm": 4.3}, "mean_interband_ε2_from_800_to_2500_nm": 48}, "ground_state": {"method": "r²SCAN", "program": "dft", "energy_above_hull_meV_per_atom": 15, "magnetic_order": "none"}, "notes_on_the_results": {"notes": ["The free electrons' plasma energy is 3.67 eV (3.1 across c and 4.7 along c). The plasmon is given for light polarised along c, where the crystal conducts best. That polarisation's ε₁ first rises through zero at 4.53 eV, but with an ε₂ of 5.9 that is too damped to count as a plasmon. The lowest zero that is sharp, or has little loss, is the plasmon at 9.98 eV. By axis, the lowest plasmons are: 7.84 eV (a zero at 2.96 eV is too damped) across c and none under 8 eV (a zero at 4.53 eV is too damped) along c.", "For light polarised along c, the ε₂ of the transitions between bands is already over 1 at 0.3 eV, the lowest energy that is looked at, so no onset is given. A clear window, in which it stays under 1 just above the plasmon, is looked for only where the plasmon lies under 5 eV.", "At 633 nm, by axis, ε is −6.1 + 16i across c and −13 + 10i along c. Depending on the polarisation, it reflects 59% across c and 73% along c, a contrast of 14 points.", "The absorption of a small sphere of it in water has no strong, clear peak between 0.5 and 5 eV, but rises to 65 μm² per μm³ by 5 eV. The sphere's plasmon needs ε₁ near −3.5 and a small ε₂.", "From 6.18 eV to 7.00 eV, ε₁ is negative for one polarisation and positive for another, and that is the widest of several such stretches. But to count as hyperbolic it has to be larger in size than ε₂ in both, and no such range is 0.05 eV wide. Within that stretch it comes nearest at 6.60 eV, where ε is −1.1 + 3.7i across c and 0.31 + 4.4i along c."]}, "run_times": {"this_property": ["r²SCAN single point with independent-particle optics (12 atoms, 320 k-points, 189 bands, k·p interpolation between the k-points): 1.9 min on 4 vCPUs (AMD EPYC)."]}}